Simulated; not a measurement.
{"material": "amorphous La₅₀Nb₁₉Si₁₇Bi₁₄ oxide", "nominal_atomic_percent": {"Bi": 5.05, "La": 18.02, "Nb": 6.85, "O": 63.96, "Si": 6.13}, "how_its_cells_were_made": "The learned potential PET-MAD-S 1.6 cooled 6 melts of about 100 atoms (starting temperature 3400 to 4300 K) at 75 to 94 K/ps, with its pressure corrected to DFT's, to 45% of their starting temperature, and then to 300 K in a few ps. VASP, in r²SCAN+rVV10 without spin, then relaxed each glass's atoms and volume at 0 K. Springs kept the hot anions from pairing. So fast a quench leaves more disorder than a real glass has, and the composition may really crystallise or unmix.", "cell": "Number 4 of 6. One cell's values scatter about the glass's.", "atoms_in_the_cell": {"Bi": 5, "La": 18, "Nb": 7, "O": 64, "Si": 6}, "structure": {"method": "A learned potential's quench, last relaxed in r²SCAN+rVV10 by our DFT code.", "cubic_cell_side_angstrom": 11.567, "positions_angstrom": {"Bi": [[7.09, 1.78, 4.75], [1.39, 9.83, 4.24], [2.39, 4.12, 7.94], [8.73, 5.75, 5.44], [9.42, 3.72, 2.46]], "La": [[6.0, 4.08, 0.21], [9.8, 3.05, 7.96], [4.78, 10.42, 2.91], [3.01, 9.77, 7.39], [9.48, 10.88, 6.28], [0.51, 4.32, 11.08], [3.87, 7.21, 2.0], [11.4, 7.16, 7.09], [5.27, 4.88, 5.05], [6.57, 0.63, 8.68], [0.28, 6.22, 3.21], [7.44, 9.8, 11.42], [5.45, 6.87, 8.15], [3.22, 1.36, 10.52], [9.0, 6.02, 10.08], [0.44, 2.74, 4.88], [9.09, 8.63, 3.2], [0.09, 9.07, 0.13]], "Nb": [[2.09, 7.04, 9.78], [0.68, 0.83, 7.55], [3.05, 3.81, 1.89], [1.63, 1.07, 2.08], [4.02, 0.92, 5.71], [3.82, 9.55, 10.87], [10.18, 0.19, 2.21]], "O": [[5.27, 2.74, 9.52], [3.21, 10.72, 5.1], [8.07, 7.87, 1.05], [2.12, 5.34, 1.44], [0.44, 6.76, 10.84], [9.66, 8.79, 7.51], [7.48, 2.84, 8.26], [2.14, 0.3, 8.59], [2.65, 7.92, 11.49], [6.42, 2.29, 1.56], [9.63, 5.49, 7.54], [10.76, 0.81, 8.6], [0.3, 11.42, 1.28], [2.77, 6.4, 3.92], [10.63, 1.37, 6.01], [5.1, 2.54, 5.48], [5.03, 9.13, 0.71], [5.44, 0.34, 4.43], [8.11, 6.27, 3.07], [1.18, 5.56, 5.71], [7.68, 0.75, 6.49], [6.54, 6.79, 5.83], [2.3, 10.55, 11.08], [3.72, 6.19, 6.41], [5.5, 4.55, 7.46], [3.88, 3.27, 0.33], [7.27, 0.71, 11.04], [9.67, 8.6, 10.19], [4.57, 0.27, 7.31], [3.89, 8.46, 9.27], [1.12, 0.41, 3.79], [8.78, 1.31, 1.55], [4.87, 10.94, 10.12], [2.7, 9.2, 2.7], [1.36, 8.34, 8.63], [3.29, 0.49, 1.65], [4.55, 4.52, 2.68], [9.51, 10.29, 1.16], [2.32, 1.61, 6.06], [7.6, 9.17, 5.08], [0.58, 2.93, 7.38], [8.18, 5.22, 0.64], [6.75, 5.0, 9.65], [5.95, 6.29, 1.28], [1.51, 2.47, 0.79], [10.08, 4.02, 10.02], [11.24, 8.16, 2.13], [5.38, 8.28, 3.9], [1.06, 5.62, 8.67], [2.27, 2.72, 3.25], [10.47, 7.43, 4.8], [10.92, 4.79, 1.57], [1.93, 8.09, 5.85], [3.51, 5.83, 9.5], [7.57, 7.77, 9.01], [5.25, 8.85, 6.6], [0.6, 10.73, 6.62], [10.33, 4.46, 4.31], [7.47, 3.96, 5.12], [9.84, 10.9, 3.82], [6.8, 11.14, 1.75], [10.91, 2.01, 2.71], [2.01, 3.08, 9.7], [8.05, 10.36, 8.96]], "Si": [[2.46, 6.58, 5.49], [7.54, 6.43, 1.55], [6.19, 8.37, 5.34], [7.22, 1.0, 1.07], [8.76, 8.9, 8.85], [6.22, 3.77, 8.66]]}}, "density": {"method": "The volume that VASP's r²SCAN+rVV10 gave after the learned potential's quench.", "known_error": "It was 4% from the measured density (root mean square) in 45 oxide glasses and dense films.", "g_per_cm3": 5.78}, "thermal_conductivity": {"method": "Calculated by the harmonic theory of Allen and Feldman, in r²SCAN+rVV10 without spin, by our plane-wave PAW DFT code. That relaxed the cell's atoms again at its volume, to 0.003 eV/Å, and found its force constants by perturbation theory, at 500 eV and Γ. They were interpolated to 4×4×4 wavevectors, with the long-ranged forces of the Born charges. A mode's diffusivity sums its couplings to the others by the heat flux, and we gave that sum's delta function a Gaussian's standard deviation of 0.9 meV, which is four spacings of the lower half of the modes. The modes have Bose–Einstein statistics, and the structure is frozen at every temperature. Anharmonicity, the long free paths of sound waves, any electrons' heat and a film's interfaces are left out.", "known_error": "It usually reads low, and it failed its check on films. For about 55 bulk oxide glasses at room temperature, it gave a median 0.8 of the measured value, and 0.65 to 1.1 for eight in ten. About a quarter of those were measured as diffusivities, which we multiplied by our own heat capacities. For 19 oxide and nitride films the median was 0.8 too, but that range was 0.5 to 1.6, and it predicted the changes between one laboratory's films no better than assuming none. In–Zn and In–Ga–Zn oxides read 0.45 to 0.75, and no oxide of Hf or Zr could be checked. Other temperatures are nearly unchecked, and the cold values can be much lower still, as Si₃N₄'s was at 100 K.", "at_300_k_w_per_m_k": 0.634, "along_x_y_and_z_at_300_k_w_per_m_k": [0.622, 0.688, 0.592], "by_temperature_w_per_m_k": {"100 K": 0.377, "150 K": 0.484, "200 K": 0.554, "250 K": 0.601, "300 K": 0.634, "400 K": 0.674, "500 K": 0.696, "600 K": 0.71}}, "dielectric_response": {"method": "Perturbation theory in r²SCAN+rVV10 by our DFT code, on a shifted 2×2×2 mesh, with the ions' part from the harmonic modes at Γ. One soft mode can dominate that part in a cell.", "known_error": "These weren't themselves checked against measurements. In 356 oxide cells both constants were a median 2% above those of a method in VASP, whose static constant erred by about 25% against measured oxides. That one was 1.6 to 1.8 times too high for five of nine films with much La or Zr, and only 0.4 to 0.6 of the four highest measured constants, those of Nb₂O₅, SrTa₂O₆, LaLuO₃ and a bismuth borate.", "electronic_dielectric_constant": 4.06, "static_dielectric_constant": 21.3, "mean_born_charges_e": {"Bi": 3.95, "La": 4.22, "Nb": 4.98, "O": -2.35, "Si": 3.28}}, "run_times": ["r²SCAN+rVV10 relaxation, perturbation theory with a field and Allen–Feldman sums in our DFT code (100 atoms): 715 s on 16 vCPUs (AMD EPYC)."]}